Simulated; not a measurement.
{"formula": "MgInGaF6", "space_group": "P312", "property": "Seebeck coefficient against doping and temperature", "of": {"carriers": "holes"}, "method": {"name": "Boltzmann equation at a constant relaxation time, on r²SCAN's bands with spin–orbit coupling", "program": "The DFT code and BoltzTraP2 26.3.1", "known_error": "In our only tests with gaps over 1 eV in r²SCAN, on three oxides and TiCoSb, whose gaps reach 2.2 eV, it fell short of all 14 measured coefficients, typically by a third."}, "notes": ["BoltzTraP2 interpolated the bands from 124 k-points that symmetry leaves distinct, and misses further points near the edges by about 1 meV.", "Each mass is that of one parabolic band with as many holes and the same conductivity or Seebeck coefficient.", "The values without an axis are for grains of all orientations side by side.", "While one sign of carrier conducts, the coefficient depends on how the relaxation time changes with energy, and not on its length. The second set of values has scattering in proportion to the density of states, which in doped crystals missed measurements by more, nearly always falling short, and sometimes had the wrong sign.", "Doping only moves the Fermi level in the static crystal's bands, which is crude at 10²¹ per cm³. Phonon drag and polarons are left out, and whether the crystal can be so doped or so heated isn't calculated.", "The remaining notes are on the crystal's structure and ground state.", "The gap of a halide in r²SCAN is typically 25 to 35% too narrow, by our tests."], "caution": "Some of these results are doubtful; see the notes after them.", "structure": {"cell": {"a": 5.213, "c": 5.99}, "sites": [["Mg", "1a", 0, 0, 0], ["In", "1d", "1/3", "2/3", 0.5], ["Ga", "1e", "2/3", "1/3", 0], ["F", "6l", 0.3464, 0.0515, 0.823]], "relaxed_in": "r²SCAN", "starting_structure": "a calculated one from the Alexandria database"}, "values": {"net_doping_per_cm3": [1e+18, 1e+19, 1e+20, 1e+21], "seebeck_coefficient_microvolt_per_K": {"300 K": [616, 418, 228, 84], "600 K": [719, 521, 326, 150], "900 K": [772, 574, 377, 188]}, "seebeck_coefficient_with_scattering_by_density_of_states_microvolt_per_K": {"300 K": [552, 355, 168, 24], "600 K": [647, 449, 254, 82], "900 K": [716, 518, 322, 145]}, "seebeck_coefficient_by_axis_microvolt_per_K": {"a": {"300 K": [618, 420, 230, 86], "600 K": [720, 522, 327, 150], "900 K": [772, 574, 376, 186]}, "c": {"300 K": [613, 416, 225, 81], "600 K": [718, 520, 324, 151], "900 K": [773, 575, 378, 190]}}, "conductivity_over_relaxation_time_1e18_per_ohm_m_s": {"300 K": [0.016, 0.16, 1.6, 13], "600 K": [0.012, 0.12, 1.2, 10], "900 K": [0.0096, 0.096, 0.94, 8.4]}, "conductivity_over_relaxation_time_by_axis_1e18_per_ohm_m_s": {"a": {"300 K": [0.014, 0.14, 1.4, 11], "600 K": [0.011, 0.11, 1.1, 9.3], "900 K": [0.0086, 0.086, 0.85, 7.5]}, "c": {"300 K": [0.02, 0.2, 1.9, 15], "600 K": [0.015, 0.15, 1.5, 12], "900 K": [0.012, 0.12, 1.1, 10]}}, "fermi_level_below_the_valence_band_top_eV": {"300 K": [-0.12, -0.06, 0.01, 0.12], "600 K": [-0.31, -0.19, -0.07, 0.08], "900 K": [-0.52, -0.34, -0.16, 0.03]}, "conductivity_mass_in_electron_masses": {"300 K": [1.7, 1.8, 1.8, 2.2], "600 K": [2.3, 2.3, 2.3, 2.8], "900 K": [2.9, 3.0, 3.0, 3.4]}, "seebeck_mass_in_electron_masses": {"300 K": [2.6, 2.6, 2.6, 2.9], "600 K": [2.9, 2.9, 2.9, 3.1], "900 K": [2.9, 2.9, 2.9, 2.9]}, "highest_power_factor_over_relaxation_time_1e10_W_per_m_K2_s": {"300 K": 9.8, "600 K": 23, "900 K": 29}, "doping_at_that_power_factor_per_cm3": {"300 K": 4e+20, "600 K": 9e+20, "900 K": 1e+21}, "seebeck_coefficient_at_that_power_factor_microvolt_per_K": {"300 K": 138, "600 K": 158, "900 K": 188}, "gap_of_these_bands_eV": 4.13}, "ground_state": {"method": "r²SCAN", "program": "dft", "energy_above_hull_meV_per_atom": 34, "magnetic_order": "none"}, "notes_on_the_results": {"notes": ["The bands have a gap of 4.13 eV, against a gap of 4.14 eV without spin–orbit coupling.", "Within 0.3 eV of their top, the valence bands have maxima at a point near k = (0.33, 0.33, 0.2) (2 valleys). Here k is in the reciprocal axes of the conventional cell. Valleys with a barrier of under 15 meV between them count as one.", "The highest power factor is sought among the dopings of 10¹⁷ to 10²¹ per cm³ that give the coefficient the carriers' own sign, and leave the Fermi level within 0.5 eV of the gap. At 900 K it is still rising at one of those limits."]}, "run_times": {"this_property": ["r²SCAN+SOC single point with band energies, 2 runs (9 atoms, 81 k-points): 11 s (bands at 44 k-points) and 18 s (bands at 113 k-points) on 16 vCPUs (AMD EPYC).", "r²SCAN+SOC single point with band energies (9 atoms, 81 k-points, bands at 3 k-points): 12 s on 4 vCPUs (AMD EPYC).", "BoltzTraP2, band interpolation and Boltzmann transport (9 atoms, 6 bands, 124 irreducible k-points): 6 s on 4 vCPUs (Intel Xeon).", "BoltzTraP2, band interpolation and search for valleys (9 atoms, 6 bands, 124 irreducible k-points): 3 s on 4 vCPUs (Intel Xeon).", "Together these used 9.1 vCPU-minutes."]}}